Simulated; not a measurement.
{"formula": "LiAgO2", "space_group": "P4_2/mmc", "property": "Bader charges", "method": {"name": "r²SCAN, with Bader's analysis of the density", "program": "our DFT code", "known_error": "In our tests on over 100 crystals, our DFT code's and VASP's mean charges of an element differed by 0.01 e in the median, and by about 0.3 e at most, in perchlorates, where our DFT code's match a calculation with all the electrons."}, "notes": ["A Bader charge is not an oxidation state: in a salt it's usually smaller, and in an alloy it also counts how the atoms share the space.", "Our own script averages the atoms' charges, and gives any maximum of the density on a bond between two like atoms of a non-metal or metalloid to those atoms.", "The remaining notes are on the crystal's structure and ground state.", "In our tests on oxides and fluorides of Cu or Ag that is beyond divalent, the gap in r²SCAN was typically 45 to 65% narrower than HSE06's, which may itself be too wide."], "values": {"mean_charges_e": {"Li": 0.89, "Ag": 1.12, "O": -1.0}, "mean_basin_volumes_Å3": {"Li": 2.9, "Ag": 15.2, "O": 14.0}}, "structure": {"cell": {"a": 3.073, "c": 9.768}, "sites": [["Li", "2e", 0, 0, 0.25], ["Ag", "2b", 0.5, 0.5, 0], ["O", "4i", 0, 0.5, 0.133]], "relaxed_in": "r²SCAN", "starting_structure": "a calculated one from the Open Quantum Materials Database"}, "ground_state": {"method": "r²SCAN", "program": "our DFT code", "energy_above_hull_meV_per_atom": 0, "magnetic_order": "none"}, "run_times": {"this_property": ["Our DFT code, r²SCAN single point with Bader charges (8 atoms, 392 k-points): 16 s on 4 vCPUs (Intel Xeon)."]}}